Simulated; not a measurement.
{"formula": "Na2Ti4O9", "space_group": "C2/m", "property": "band gap", "method": {"name": "HSE06, without phonons or spin–orbit coupling, but for the values that name the coupling", "program": "dft"}, "notes": ["HSE06's band edges were sought on its k-mesh, at points where the ground state's bands lie at or near their edges, and where its own levels pointed to a narrower gap. So a place that symmetry doesn't fix is usually taken from those bands, and is only rough.", "Coordinates of k are in the reciprocal axes of the conventional cell."], "values": {"band_gap_eV": 4.79, "gap_type": "indirect, but nearly direct", "valence_top_at": "near k = (0.42, 0.14, −0.28)", "conduction_bottom_at": "zone-boundary point k = (1, 0, 0)", "least_direct_gap_eV": 4.8, "least_direct_gap_at": "near k = (0.5, 0, −0.22)", "band_gap_with_spin_orbit_eV": 4.79}, "structure": {"cell": {"a": 17.257, "b": 3.709, "c": 12.065, "beta": 107.21}, "sites": [["Na", "4i", 0.0201, 0, 0.3551], ["Na", "4i", 0.0794, 0, 0.1096], ["Ti", "4i", 0.2546, 0, 0.8347], ["Ti", "4i", 0.3012, 0, 0.6048], ["Ti", "4i", 0.3472, 0, 0.3776], ["Ti", "4i", 0.3896, 0, 0.1371], ["O", "4i", 0.1428, 0, 0.8541], ["O", "4i", 0.186, 0, 0.6381], ["O", "4i", 0.2293, 0, 0.4221], ["O", "4i", 0.2705, 0, 0.2033], ["O", "4i", 0.3244, 0, 0.9729], ["O", "4i", 0.3427, 0, 0.7588], ["O", "4i", 0.3886, 0, 0.5429], ["O", "4i", 0.4307, 0, 0.3218], ["O", "4i", 0.4843, 0, 0.1215]], "relaxed_in": "r²SCAN", "starting_structure": "a calculated one from the Materials Cloud three-dimensional crystals database, as copied in the data set Massive Atomic Diversity"}, "ground_state": {"method": "r²SCAN", "program": "dft", "energy_above_hull_meV_per_atom": 28, "band_gap_eV": 3.56, "magnetic_order": "none"}, "notes_on_the_results": {"notes": ["Spin–orbit coupling doesn't change the gap in r²SCAN on this structure, and so is taken not to change HSE06's."], "on_the_method": {"known_error": "In our tests on 35 oxides of early transition metals to which it gave over 4 eV, HSE06's gap was always wider than the measured one, mostly an edge of absorption, by 1.0 eV on average."}}, "run_times": {"this_property": ["HSE06 single point with band energies (30 atoms, 25 k-points, bands at 11 k-points): 59 s on 16 vCPUs (AMD EPYC).", "r²SCAN+SOC single point with band energies (30 atoms, 36 k-points, with a search for the band edges over many further k-points): 35 s on 16 vCPUs (AMD EPYC).", "Together these used 25 vCPU-minutes.", "Of these, the runs added for a study of the band edges with spin–orbit coupling (methods run: r²SCAN+SOC) used 9.3 vCPU-minutes.", "A calculation may also rest on runs that weren't added for it."]}}